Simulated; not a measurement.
{"reaction": "[WO₃(OH)]⁻ + C₄H₆O₅ ⇌ [WO₂(C₄H₄O₅)(OH)]⁻ + H₂O", "what": "Exchange of hydroxide, oxide or water for C₄H₆O₅, to give W(VI) with 1 × L-malate, at a net charge of −1", "ligand": {"name": "L-malate", "as_a_neutral_molecule": "C₄H₆O₅", "SMILES_without_its_movable_protons,_and_with_its_donors_numbered": "[O-:1][C@@H](CC([O-:4])=[O:5])C([O-:2])=[O:3]"}, "about": "An equilibrium in water at 25 °C and infinite dilution, of the sort that decides what wet etches, cleans and polishes dissolve and keep in solution. A complex here has one central atom, and is given in its lowest form found, with whatever number of bound waters that has. Ions and ligands are crossed to fill series, so many of these species would really precipitate, polymerise or react further, or form too slowly to be seen, and none of that is considered.", "series": ["Exchange of hydroxide, oxide or water for C₄H₆O₅, to give M(VI) with 1 × L-malate, at a net charge of −1", "Exchange of hydroxide, oxide or water for L, with a charge of 0, to give W(VI) with 1 × L, at a net charge of −1", "Exchange of hydroxide, oxide or water for C₄H₆O₅, to give W(VI) with n × L-malate, at a net charge of −1", "Exchange of hydroxide, oxide or water for C₄H₆O₅, to give W(VI) with 1 × L-malate, at a net charge of q"], "method": {"solvent": "There are two models of the water, both inside a continuum. The fuller one gives each solute 12 explicit outer waters, beyond any that are bound to its centre. The other has no outer waters. The continuum has no hydrogen bonds, and hydrates small or highly charged ions too weakly, so without outer waters a reaction that neutralises charge is often too favourable by many powers of ten.", "structures": "The learned potential OrbMol-v2, with a cheap continuum and corrections from DFT, searched the number of bound waters, the donors, the protons' places, the shape and the conformation. The lowest forms were then relaxed in B3LYP-D4 by PySCF, in C-PCM water with SMD's radii, with def2-SVP on H to F, def2-TZVP on heavier atoms (less the main groups' f functions), and diffuse functions on N, chalcogens and halogens. They were ranked by their free energy in ωB97M-V, the main method, less 8 kJ/mol for each bound water, which is our estimate of its gain from outer waters. The lowest was given outer waters, as were any close second and any likely form with one or two more bound waters, which may last only among outer ones. The lowest of those was then taken, by that method and the potential's vibrations, or by DFT's own where those were in doubt. It's used in every method. The model with no outer waters uses the form from which that cluster was begun, which needn't be its own lowest. Except under its clusters, a species is described below as it is with no outer waters.", "outer_waters": "The learned potential searched about 250 arrangements of the outer waters on that form, and B3LYP-D4 relaxed the whole of the likeliest cluster in which the solute keeps its protons and ligands. Its vibrations are from one-sided differences of DFT's forces, less the potential's estimate of their anharmonic error. A solute X has the chemical potential of X(H₂O)₁₂, less that of (H₂O)₁₂ at a twelfth of the liquid's concentration. One minimum so stands for the liquid's many arrangements. Bound waters may come off as it relaxes, which leaves more than 12 outer ones, and those further ones are subtracted at water's own chemical potential. The solute's conformation isn't searched again among the waters, so it may keep an inner hydrogen bond that they would really open. A free ligand, or an ion with only water's ligands, usually has the mean of two or three independent searches. Any CCSD(T) value with outer waters is ωB97M-V's, plus what CCSD(T) changes in the reaction without them, in which each proton is for this counted as H₃O⁺ less H₂O. There is none if a species has another form among the waters.", "free_energies": "All methods share the terms for nuclear motion: a rigid rotor with B3LYP-D4's unscaled harmonic vibrations, from differences of its forces, with Grimme's free-rotor entropy for modes under about 100 cm⁻¹. Small imaginary wavenumbers, which waters' nearly free turns often give, count as real. The terms include the spin's multiplicity and the symmetry number, which for a complex and its clusters is that of its donors on the nearest ideal polyhedron, halved if it's chiral and its ligand isn't. A linear complex has the whole molecule's, if that is larger. Other forms, conformers and orbital degeneracy aren't counted. Solutes are at 1 mol/L, and water is the pure liquid.", "stand_ins": "So it searched again, with a closed-shell element standing in for the centre, for the forms and outer waters of [WO₃(OH)]⁻, and for the forms and outer waters of [WO₂(C₄H₄O₅)(OH)]⁻. DFT relaxed both results with the real element, and the second was taken if it was clearly lower or a new form.", "energies": "Final energies are single points by PySCF, in the def2-TZVPD basis with density fitting, in SMD's continuum of water at 25 °C, with SMD18's radii for Br and I and at least 2 Å for each metal. Elements past Kr have def2's scalar-relativistic core potentials, and there is no other relativity, no spin–orbit coupling and no counterpoise correction. The second continuum is C-PCM, with 1.2 times the van der Waals radii (1.32 Å for H, and at least 2.4 Å for metals) and no surface tensions. The values in a vacuum are on the same structures. There most ions with two or more negative charges don't bind their last electrons, which only the basis holds in. CCSD(T) is a composite estimate of its basis limit in a vacuum, with ωB97M-V's solvation energy added: Hartree–Fock in quadruple zeta, MP2's correlation extrapolated from triple and quadruple zeta (both by PySCF), and Psi4's DLPNO-CCSD(T) less its local MP2 in triple zeta, with its normal cut-offs, but for a tight one on pairs and looser ones on triples. The bases are jun-cc-pV(n+d)Z for H, B to F and Al to Cl, cc-pwCVnZ for the d block, and aug-cc-pwCVnZ less its highest diffuse shell for the heavier p block, with core potentials from Cu on. The d block's outer cores and the heavier p block's d shells are correlated, and other cores are frozen. On 14 small reactions of ours, the local approximation was 0.014 eV (0.6% of their mean size) from canonical CCSD(T) on average, and at most 0.04 eV (3%), and bound every complex a little too weakly. The local approximation can err more for a metal's oxo ions than for other species. On seven such reactions it was within 0.04 eV of canonical CCSD(T) for four, and off by 1.0, 2.2 and 2.3 powers of ten for the rest, the last being for HMnO₄'s pKa with no outer waters, which it puts at −2.0 against the canonical −4.3 (about 50% off).", "water": "With outer waters, a water molecule's chemical potential is the step from (H₂O)₁₂ to (H₂O)₁₃, by the means of about 16 searches of each. Without them, it's that of one molecule in the continuum, at 55.34 mol/L.", "properties": "Charges, spins and Wiberg's bond orders are of ωB97M-V's orbitals in SMD, in intrinsic atomic orbitals that are built on the free atoms' Hartree–Fock orbitals. The frontier levels are that calculation's too, where the lowest empty one is often a diffuse state, and the dipole is about the centre of mass.", "tests": "Of 464 species that were searched again with twice the starts, 13 came out over 14 kJ/mol lower with outer waters, which is 2.5 powers of ten in a constant, and 13 as much higher. The largest fall was 25 kJ/mol. Of 925 searches of outer waters on ions that had several, 1 ended over 25 kJ/mol above their middle one, or the lower of two. Such a stray is left out, but wouldn't be noticed in a complex with a ligand, which nearly always has only one. In 189 reactions with no outer waters, ωB97M-V/def2-QZVPPD was 2.9 kJ/mol from the main method on average (4.2% of their free energies' mean size). In 189 reactions with no outer waters, ωB97M-V by Psi4 was 0.9 kJ/mol from the main method on average (1.3% of their free energies' mean size).", "runs": "The runs below include those on rival forms, whose warnings needn't apply to the forms that are used."}, "results": [{"model": "with 12 outer waters", "equation": "[WO₃(OH)]⁻ + C₄H₆O₅ ⇌ [WO₂(C₄H₄O₅)(OH)]⁻ + H₂O", "known_error": "We found too few measured constants of this sort to check it. As a rough guide, this is the check of our binding constants. Against 553 binding constants that were measured, or follow from measured constants, ωB97M-V's values with 12 outer waters were 2.5 powers of ten off on average (50% of their mean size), with a mean error of +1.8.", "scatter": "Independent searches of one solute's outer waters scatter by about 6 kJ/mol, which here is a standard deviation of about 1.4 in the value.", "log₁₀ K of exchange": {"ωB97M-V": 10.0, "PBE0-D3(BJ)": 8.1, "r²SCAN-D4": 9.6, "CCSD(T)": 9.0}, "agreement": "The 4 methods agree in sign, and span 1.9, or 19% of ωB97M-V's value. They share the structures and the model of the water, whose errors aren't in that spread."}, {"model": "with no outer waters", "equation": "[WO₃(OH)]⁻ + C₄H₆O₅ ⇌ [WO₂(C₄H₄O₅)(OH)]⁻ + H₂O", "known_error": "We found too few measured constants of this sort to check it. As a rough guide, this is the check of our binding constants. Against 553 binding constants that were measured, or follow from measured constants, ωB97M-V's values with no outer waters were 9.3 powers of ten off on average (185% of their mean size), with a mean error of +9.3.", "log₁₀ K of exchange": {"ωB97M-V": 7.7, "PBE0-D3(BJ)": 6.8, "r²SCAN-D4": 8.1, "LC-ωPBE-D3(BJ)": 8.5, "CCSD(T)": 6.7}, "agreement": "The 5 methods agree in sign, and span 1.8, or 23% of ωB97M-V's value. They share the structures and the model of the water, whose errors aren't in that spread.", "in_another_continuum": {"ωB97M-V in C-PCM": 10.5}}], "free_energy's_parts_kJ_per_mol": {"ωB97M-V energy in a vacuum": -108.5, "ωB97M-V SMD solvation": 38.5, "B3LYP-D4 nuclear motion, with spin and symmetry": 26.1, "total with no outer waters": -43.9, "ωB97M-V change to the model with outer waters": -13.0, "total with 12 outer waters": -56.9}, "species": [{"species": "[WO₃(OH)]⁻", "spin": "singlet", "coordination_number": 4, "shape": "tetrahedral", "bonds_to_the_centre": [{"donor": "O", "B3LYP-D4_lengths_Å": [1.763, 1.764, 1.764], "ωB97M-V_bond_orders": [1.48, 1.46, 1.46]}, {"donor": "OH", "B3LYP-D4_lengths_Å": [1.92], "ωB97M-V_bond_orders": [0.77]}], "ωB97M-V_charges_e": {"W": 2.06, "O, on average": -0.88, "OH": -0.44}, "most_positive_proton": {"on": "O", "ωB97M-V_charge_e": 0.421, "B3LYP-D4_bond_length_Å": 0.972}, "ωB97M-V_levels_eV": {"highest filled": -10.281, "lowest empty": 0.87}, "ωB97M-V_dipole_D": 5.67, "ωB97M-V_SMD_solvation_energy_kJ_per_mol": -296.2, "CCSD_T1_diagnostic": 0.0234, "B3LYP-D4_zero_point_energy_kJ_per_mol": 54.7, "symmetry_number": 3, "searched": {"relaxations by the learned potential": 528, "constitutions ranked by DFT": 26, "forms that DFT began to relax": 17}, "other_forms": [{"form": "[WO₂(OH)₃]⁻", "spin": "singlet", "shape": "trigonal bipyramidal", "donors": {"O": 2, "OH": 3}, "free_energy_above_it_with_no_outer_waters_kJ_per_mol": {"ωB97M-V": 18.7, "PBE0-D3(BJ)": 23.8, "r²SCAN-D4": 16.5, "LC-ωPBE-D3(BJ)": 19.2}}, {"form": "[WO₂(OH)₃(H₂O)]⁻", "spin": "singlet", "shape": "octahedral", "donors": {"O": 2, "OH": 3, "H₂O": 1}, "free_energy_above_it_with_no_outer_waters_kJ_per_mol": {"ωB97M-V": 30.1, "PBE0-D3(BJ)": 40.4, "r²SCAN-D4": 26.9, "LC-ωPBE-D3(BJ)": 34.2}}], "forms_compared_with_outer_waters": {"about": "Each is from its own search, and as DFT left it. Their free energies are by ωB97M-V and the learned potential's vibrations, and are unsure by about 10 kJ/mol. ", "forms": [{"form": "[WO₃(OH)]⁻", "spin": "singlet", "shape": "tetrahedral", "donors": {"O": 3, "OH": 1}, "free_energy_kJ_per_mol": 0}, {"form": "[WO₂(OH)₃(H₂O)]⁻", "spin": "singlet", "shape": "octahedral", "donors": {"O": 2, "OH": 3, "H₂O": 1}, "free_energy_kJ_per_mol": 12}]}, "its_clusters_with_outer_waters": [{"hydrogen_bonds_given_to_the_outer_waters": 1, "hydrogen_bonds_taken_from_them": 6, "ωB97M-V_charge_on_them_e": -0.22, "B3LYP-D4_bonds_to_the_centre_Å": {"O": [1.767, 1.769, 1.77], "OH": [1.892]}, "ωB97M-V_chemical_potential_less_that_with_no_outer_waters_kJ_per_mol": 5.7}, {"hydrogen_bonds_given_to_the_outer_waters": 1, "hydrogen_bonds_taken_from_them": 7, "ωB97M-V_charge_on_them_e": -0.25, "B3LYP-D4_bonds_to_the_centre_Å": {"O": [1.768, 1.771, 1.773], "OH": [1.878]}, "ωB97M-V_chemical_potential_less_that_with_no_outer_waters_kJ_per_mol": -3.4}]}, {"species": "C₄H₆O₅", "spin": "singlet", "the_ligands'_movable_protons_are_on": {"alcohol O": 1, "carboxyl O (like atom 4)": 1, "carboxyl O (like atom 2)": 1}, "most_positive_proton": {"on": "O", "ωB97M-V_charge_e": 0.433, "B3LYP-D4_bond_length_Å": 0.977}, "ωB97M-V_most_negative_donor's_charge_e": -0.63, "ωB97M-V_levels_eV": {"highest filled": -10.602, "lowest empty": 0.84}, "ωB97M-V_dipole_D": 5.03, "ωB97M-V_SMD_solvation_energy_kJ_per_mol": -75.2, "CCSD_T1_diagnostic": 0.0148, "B3LYP-D4_zero_point_energy_kJ_per_mol": 286.2, "symmetry_number": 1, "searched": {"relaxations by the learned potential": 220, "constitutions ranked by DFT": 2, "forms that DFT began to relax": 5}, "its_clusters_with_outer_waters": [{"hydrogen_bonds_given_to_the_outer_waters": 3, "hydrogen_bonds_taken_from_them": 4, "ωB97M-V_charge_on_them_e": 0.13, "ωB97M-V_chemical_potential_less_that_with_no_outer_waters_kJ_per_mol": -12.7}, {"hydrogen_bonds_given_to_the_outer_waters": 2, "hydrogen_bonds_taken_from_them": 4, "ωB97M-V_charge_on_them_e": 0.09, "ωB97M-V_chemical_potential_less_that_with_no_outer_waters_kJ_per_mol": -6.0}, {"hydrogen_bonds_given_to_the_outer_waters": 3, "hydrogen_bonds_taken_from_them": 6, "ωB97M-V_charge_on_them_e": 0.03, "ωB97M-V_chemical_potential_less_that_with_no_outer_waters_kJ_per_mol": -4.9}]}, {"species": "[WO₂(C₄H₄O₅)(OH)]⁻", "spin": "singlet", "coordination_number": 6, "shape": "distorted octahedral", "opposite_each_other": ["O and carboxyl O (like atom 2) of C₄H₄O₅", "O and carboxyl O (like atom 4) of C₄H₄O₅"], "bonds_to_the_centre": [{"donor": "alcohol O of C₄H₄O₅", "B3LYP-D4_lengths_Å": [1.953], "ωB97M-V_bond_orders": [0.72]}, {"donor": "carboxyl O (like atom 2) of C₄H₄O₅", "B3LYP-D4_lengths_Å": [2.183], "ωB97M-V_bond_orders": [0.34]}, {"donor": "carboxyl O (like atom 4) of C₄H₄O₅", "B3LYP-D4_lengths_Å": [2.525], "ωB97M-V_bond_orders": [0.13]}, {"donor": "O", "B3LYP-D4_lengths_Å": [1.74, 1.749], "ωB97M-V_bond_orders": [1.62, 1.59]}, {"donor": "OH", "B3LYP-D4_lengths_Å": [1.932], "ωB97M-V_bond_orders": [0.78]}], "ωB97M-V_charges_e": {"W": 2.04, "C₄H₄O₅": -1.09, "O, on average": -0.76, "OH": -0.43}, "the_ligands'_movable_protons_are_on": {"carboxyl O (like atom 4)": 1}, "most_positive_proton": {"on": "O", "ωB97M-V_charge_e": 0.436, "B3LYP-D4_bond_length_Å": 0.978}, "ωB97M-V_levels_eV": {"highest filled": -9.929, "lowest empty": 0.874}, "ωB97M-V_dipole_D": 9.26, "ωB97M-V_SMD_solvation_energy_kJ_per_mol": -302.2, "CCSD_T1_diagnostic": 0.0202, "B3LYP-D4_zero_point_energy_kJ_per_mol": 282.5, "symmetry_number": 1, "searched": {"relaxations by the learned potential": 528, "constitutions ranked by DFT": 64, "forms that DFT began to relax": 18}, "other_forms": [{"form": "[WO(C₄H₃O₅)(OH)₂]⁻", "spin": "singlet", "shape": "octahedral", "donors": {"alcohol O of C₄H₃O₅": 1, "carboxyl O (like atom 4) of C₄H₃O₅": 1, "carboxyl O (like atom 2) of C₄H₃O₅": 1, "O": 1, "OH": 2}, "free_energy_above_it_with_no_outer_waters_kJ_per_mol": {"ωB97M-V": 3.8, "PBE0-D3(BJ)": 2.2, "r²SCAN-D4": -0.1, "LC-ωPBE-D3(BJ)": 1.3}}, {"form": "[WO₂(C₄H₄O₅)(OH)]⁻", "spin": "singlet", "shape": "trigonal bipyramidal", "donors": {"alcohol O of C₄H₄O₅": 1, "carboxyl O (like atom 2) of C₄H₄O₅": 1, "O": 2, "OH": 1}, "the_ligands'_movable_protons_are_on": {"carboxyl O (like atom 4)": 1}, "free_energy_above_it_with_no_outer_waters_kJ_per_mol": {"ωB97M-V": 10.2, "PBE0-D3(BJ)": 7.1, "r²SCAN-D4": 11.3, "LC-ωPBE-D3(BJ)": 9.4}}], "B3LYP-D4_harmonic_wavenumbers_cm⁻¹": "64 73 106 139 150 170 198 234 240 242 269 289 295 348 364 386 488 507 557 577 604 619 693 701 749 833 856 870 911 944 970 1036 1114 1189 1204 1285 1305 1328 1364 1379 1438 1680 1711 3066 3086 3122 3681 3790", "B3LYP-D4_atoms_Å": "W 0.000 0.000 0.000; O -1.489 1.166 0.485; C -2.320 0.862 1.581; C -3.541 0.055 1.126; C -3.171 -1.204 0.392; O -2.034 -1.497 0.036; O -4.201 -1.995 0.144; C -1.487 0.076 2.608; O -0.384 -0.384 2.114; O -1.872 -0.098 3.765; H -2.672 1.792 2.053; H -4.186 -0.204 1.980; H -4.153 0.666 0.442; O -0.281 -0.069 -1.725; O 1.347 1.087 0.184; O 0.822 -1.738 0.187; H -3.910 -2.783 -0.357; H 0.944 -2.067 1.091", "forms_compared_with_outer_waters": {"about": "Each is from its own search, and as DFT left it. Their free energies are by ωB97M-V and the learned potential's vibrations, and are unsure by about 10 kJ/mol. ", "forms": [{"form": "[WO₂(C₄H₄O₅)(OH)]⁻", "spin": "singlet", "shape": "octahedral", "donors": {"alcohol O of C₄H₄O₅": 1, "carboxyl O (like atom 4) of C₄H₄O₅": 1, "carboxyl O (like atom 2) of C₄H₄O₅": 1, "O": 2, "OH": 1}, "the_ligands'_movable_protons_are_on": {"carboxyl O (like atom 4)": 1}, "free_energy_kJ_per_mol": 0}, {"form": "[WO(C₄H₃O₅)(OH)₂]⁻", "spin": "singlet", "shape": "octahedral", "donors": {"alcohol O of C₄H₃O₅": 1, "carboxyl O (like atom 4) of C₄H₃O₅": 1, "carboxyl O (like atom 2) of C₄H₃O₅": 1, "O": 1, "OH": 2}, "free_energy_kJ_per_mol": 29}]}, "its_clusters_with_outer_waters": [{"hydrogen_bonds_given_to_the_outer_waters": 2, "hydrogen_bonds_taken_from_them": 7, "ωB97M-V_charge_on_them_e": -0.1, "B3LYP-D4_bonds_to_the_centre_Å": {"alcohol O of C₄H₄O₅": [1.954], "carboxyl O (like atom 2) of C₄H₄O₅": [2.17], "carboxyl O (like atom 4) of C₄H₄O₅": [2.433], "O": [1.743, 1.764], "OH": [1.912]}, "ωB97M-V_chemical_potential_less_that_with_no_outer_waters_kJ_per_mol": -28.7}], "the_first_cluster's_B3LYP-D4_atoms_Å": "W 0.000 0.000 0.000; O -1.636 0.915 0.551; C -2.285 0.547 1.746; C -3.349 -0.517 1.469; C -2.792 -1.707 0.733; O -1.586 -1.794 0.431; O -3.643 -2.636 0.442; C -1.211 0.033 2.713; O -0.068 -0.144 2.164; O -1.455 -0.209 3.907; H -2.766 1.427 2.200; H -3.808 -0.873 2.405; H -4.161 -0.086 0.863; O -0.434 -0.347 -1.674; O 1.067 1.374 -0.115; O 1.235 -1.431 0.284; H -3.227 -3.385 -0.196; H 1.483 -1.759 1.198; O -2.038 -3.045 4.100; H -1.894 -2.078 4.099; H -2.989 -3.153 3.944; O 1.015 -1.115 4.831; H 0.103 -0.802 4.617; H 0.981 -1.461 5.735; O 1.783 2.595 2.366; H 2.202 1.886 2.909; H 1.569 2.170 1.510; O 2.944 0.652 3.959; H 2.265 0.048 4.341; H 3.374 1.065 4.723; O 1.176 -3.860 -1.028; H 0.747 -4.460 -0.399; H 1.217 -2.995 -0.554; O 1.824 -2.630 2.593; H 1.591 -2.115 3.396; H 1.048 -3.223 2.456; O -0.531 -3.941 1.982; H -0.766 -3.267 1.314; H -1.097 -3.699 2.757; O -2.742 -4.345 -1.137; H -2.198 -5.006 -0.635; H -2.100 -3.848 -1.712; O -0.907 -2.974 -2.626; H -0.884 -2.032 -2.352; H -0.128 -3.356 -2.157; O -0.556 3.179 3.695; H 0.274 2.940 3.212; H -0.778 2.388 4.208; O 0.991 0.785 -3.768; H 0.478 0.375 -3.036; H 0.758 0.260 -4.548; O -1.328 -6.054 0.453; H -0.988 -5.367 1.080; H -0.539 -6.464 0.069"}], "run_times": ["a search by a learned potential (OrbMol-v2, with a cheap continuum), with single points by B3LYP-D4 in C-PCM water in PySCF, 2 runs (3 to 15 atoms): 18 to 55 s each on 8 vCPUs (AMD EPYC, Intel Xeon).", "relaxation of the likeliest forms by B3LYP-D4 in C-PCM water, in PySCF, 2 runs (3 to 9 atoms): 17 to 151 s each on 4 vCPUs (AMD EPYC).", "a search by a learned potential (OrbMol-v2, with a cheap continuum), with single points and forces by B3LYP-D4 in C-PCM water in PySCF (15 atoms): 215 s on 8 vCPUs (Intel Xeon).", "relaxation of the likeliest forms by B3LYP-D4 in C-PCM water, in PySCF, 6 runs (12 to 24 atoms): 144 to 899 s each on 8 vCPUs (AMD EPYC, Intel Xeon).", "a search by a learned potential (OrbMol-v2, with a cheap continuum and a closed-shell stand-in for the centre), with single points by B3LYP-D4 in C-PCM water in PySCF (15 atoms): 76 s on 8 vCPUs (AMD EPYC).", "a search by a learned potential (OrbMol-v2, with a cheap continuum and a closed-shell stand-in for the centre), with single points and forces by B3LYP-D4 in C-PCM water in PySCF (15 atoms): 191 s on 8 vCPUs (AMD EPYC).", "vibrations by B3LYP-D4 in C-PCM water, in PySCF, 4 runs (3 to 12 atoms): 5 to 345 s each on 4 vCPUs (AMD EPYC).", "def2-TZVPD single points in PySCF, in four functionals in SMD water, and in ωB97M-V also in C-PCM and a vacuum, 17 runs (3 to 21 atoms): 11 to 1,231 s each on 4 vCPUs (AMD EPYC, Intel Xeon).", "a search for forms with more bound waters by a learned potential (OrbMol-v2, with a cheap continuum), with single points by B3LYP-D4 in C-PCM water in PySCF, 2 runs (15 to 21 atoms): 35 to 83 s each on 8 vCPUs (AMD EPYC).", "a search of outer waters by a learned potential (OrbMol-v2, with a cheap continuum), 9 runs (42 to 54 atoms): 516 to 1,204 s each on 32 vCPUs (AMD EPYC, Intel Xeon).", "relaxation with outer waters by B3LYP-D4 in C-PCM water, in PySCF, 15 runs (42 to 54 atoms): 523 to 2,621 s each on 16 vCPUs (AMD EPYC, Intel Xeon).", "a search of outer waters by a learned potential (OrbMol-v2, with a cheap continuum), with a closed-shell stand-in for the centre, 6 runs (42 to 54 atoms): 504 to 1,709 s each on 32 vCPUs (AMD EPYC, Intel Xeon).", "def2-TZVPD single points in PySCF, in three functionals in SMD water, 7 runs (42 to 51 atoms): 573 to 1,186 s each on 16 vCPUs (AMD EPYC, Intel Xeon).", "vibrations with outer waters by B3LYP-D4 in C-PCM water, in PySCF, 11 runs (42 to 54 atoms): 1,261 to 2,344 s each on 32 vCPUs (AMD EPYC, Intel Xeon).", "a search by a learned potential (OrbMol-v2, with a cheap continuum), with single points by B3LYP-D4 in C-PCM water in PySCF (15 atoms): 135 s on 16 vCPUs (AMD EPYC).", "vibrations by B3LYP-D4 in C-PCM water, in PySCF, 4 runs (15 to 18 atoms): 137 to 633 s each on 16 vCPUs (AMD EPYC, Intel Xeon).", "a search by a learned potential (OrbMol-v2, with a cheap continuum), with single points and forces by B3LYP-D4 in C-PCM water in PySCF (27 atoms): 664 s on 16 vCPUs (AMD EPYC).", "a search by a learned potential (OrbMol-v2, with a cheap continuum and a closed-shell stand-in for the centre), with single points and forces by B3LYP-D4 in C-PCM water in PySCF (27 atoms): 1,010 s on 16 vCPUs (AMD EPYC).", "def2-TZVPD single points in PySCF, in three functionals in SMD water, 2 runs (54 atoms): 860 to 960 s each on 32 vCPUs (AMD EPYC)."]}